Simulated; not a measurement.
{"formula": "Si2ON2", "space_group": "Cmc2_1", "property": "a dopant's or impurity's charge states, levels and formation energy", "of": {"defect": "Ge on Si's site"}, "series": ["Guests on Si's site in Si2ON2 (Cmc2_1)", "Ge on Si's site in different crystals"], "results": {"r²SCAN": {"method": {"name": "r²SCAN supercell at one k-point, searched from several starting structures in PBEsol, corrected for its size, and set against HSE06's band edges, with the energies of the states that are stable or nearly so from a larger supercell of 160 atoms", "program": "VASP 6.6.1 for the supercells and the alignment of the band edges, and our DFT code for the host's permittivities, gap in HSE06 and competing phases, with our own scripts for the search, the relaxations and the size correction", "known_error": "As it's run here, against 16 measured levels of s and p elements on a site (12 in Si or Ge), this method was 0.09 eV off on average, or 7% of the gap (34% at worst), where guessing mid-gap is 31% off. That passed our mark. It gave no value for 2 more. The tests of the method as it's run here weren't blind: the calculation, and our rules for which values count, were refined after results on those cases had been seen, though nothing was fitted to them. Formation energies were checked only for 8 interstitial 3d metals in Si, and were 0.43 eV (16%) from measured ones on average, and mostly too low.", "formation_energies": "They are VASP's, all lowered by 0.14 eV, which is our DFT code's difference from it on single points at a charge of 0, each with its own elements. That is because VASP's PAW files here are lighter."}, "values": {"host_band_gap_in_HSE06_eV": 6.62, "stable_charges": [0, -2], "transition_levels": [{"charges": "0/-2", "above_valence_band_eV": 5.28, "below_conduction_band_eV": 1.33}], "formation_energy_with_fermi_level_at_valence_band_top_eV": {"0": 1.35, "-1": 7.17, "-2": 11.91, "-3": 18.77, "-4": 25.55}, "formation_energy_with_fermi_level_in_mid_gap_eV": 1.35, "growth_for_these_energies": {"favours_the_defect": "most", "chemical_potentials_from_elements_at_0_K_eV": {"Ge": 0.0, "Si": -1.69}, "in_equilibrium_with": ["elemental Ge", "N₂ gas at 1000 K and 1 bar", "solid SiO₂ from the Materials Project"]}}, "bader_charges": {"method": "Bader's partition of r²SCAN's density in our DFT code, on VASP's structures and spins, in units of e. They are usually much smaller than formal charges.", "by_the_cell's_charge": {"0": {"guest": 2.31, "atom_that_it_replaces": 3.26, "nearest_neighbours": [{"element": "O", "count": 1, "mean_charge": -1.51, "in_the_perfect_crystal": -1.7}, {"element": "N", "count": 3, "mean_charge": -2.16, "in_the_perfect_crystal": -2.41}]}, "−2": {"guest": 1.3, "atom_that_it_replaces": 3.26, "nearest_neighbours": [{"element": "O", "count": 1, "mean_charge": -1.64, "in_the_perfect_crystal": -1.7}, {"element": "N", "count": 3, "mean_charge": -2.22, "in_the_perfect_crystal": -2.41}]}}}, "second_code": {"method": "Our DFT code repeated the stable states in r²SCAN as single points on VASP's structures and spins, with its own PAW files and its own energies of the elements. It then searched each for a lower electronic state, with the spin free and the atoms held. The structures, the band edges, any change in a larger supercell and any hydrogen-like estimate are taken from the first calculation, so those aren't checked. For a localised carrier only the closed shell at its structure was repeated, since its energy is taken from that.", "levels_above_valence_band": {"(0/−2)": {"VASP_eV": 5.28, "dft_eV": 5.33, "difference_as_percent_of_the_gap": 0.7}}, "formation_energy_from_the_elements_in_mid_gap": {"VASP_eV": 3.18, "dft_eV": 3.04, "difference_as_percent": -4.6}, "search_by_charge": {"0": "It found no state more than 0.05 eV lower.", "−2": "It found no state more than 0.05 eV lower."}}, "g0w0": {"method": "Our DFT code ran G₀W₀ from r²SCAN, without spin–orbit coupling, on the host's own cell, with a k-mesh of 3×3×3, and on the defect's closed shells, with the supercell's 80 sites and one k-point. A closed shell's quasiparticle gives the level with the atoms held, and our own code corrects that for the cell's size, taking its charge as a point. VASP's energy of the relaxation that follows is added where an electron leaves, and subtracted where one arrives. A level that takes several electrons at once is the mean of its steps. These levels weren't converged in the cell's size or checked against measurements, and a d or f level can depend strongly on the functional from which G₀W₀ starts.", "host's_gap_eV": 7.62, "levels": {"(0/−2)": {"r²SCAN's_level_as_percent_of_HSE06's_gap": 80, "G₀W₀'s_level_above_its_valence_band_eV": 5.94, "as_percent_of_its_gap": 78, "steps": [{"from_charge": 0, "to_charge": -1, "G₀W₀'s_level_with_the_atoms_held_eV": 7.98, "r²SCAN's_relaxation_energy_eV": 1.34, "change_in_a_larger_supercell_eV": 0.04}, {"from_charge": -2, "to_charge": -1, "G₀W₀'s_level_with_the_atoms_held_eV": 2.9, "r²SCAN's_relaxation_energy_eV": 2.3}]}}}}, "HSE06": {"method": {"name": "HSE06 supercell at one k-point, with the atoms relaxed from where r²SCAN left them after a search in PBEsol, and also from where the other hybrid did, and corrected for its size, with r²SCAN's changes of energy in a larger supercell of 160 atoms", "program": "Our DFT code, after the semilocal runs in VASP 6.6.1, with our own scripts for the search, the relaxations and the size correction", "known_error": "As it's run here, against 18 measured levels of s and p elements on a site (13 in Si or Ge), this method was 0.08 eV off on average, or 9% of the gap (36% at worst), and mostly too high, where guessing mid-gap is 32% off. That passed our mark. The tests of the method as it's run here weren't blind: the calculation, and our rules for which values count, were refined after results on those cases had been seen, though nothing was fitted to them."}, "values": {"stable_charges": null, "transition_levels": null}}, "DD-RSH-CAM": {"method": {"name": "DD-RSH-CAM supercell at one k-point, with the atoms relaxed from where r²SCAN left them after a search in PBEsol, and also from where the other hybrid did, and corrected for its size, with r²SCAN's changes of energy in a larger supercell of 160 atoms", "program": "Our DFT code, after the semilocal runs in VASP 6.6.1, with our own scripts for the search, the relaxations and the size correction", "known_error": "As it's run here, against 16 measured levels of s and p elements on a site (13 in Si or Ge), this method was 0.10 eV off on average, or 10% of the gap (42% at worst), and mostly too high, where guessing mid-gap is 31% off. That passed our mark. It gave no value for 2 more. The tests of the method as it's run here weren't blind: the calculation, and our rules for which values count, were refined after results on those cases had been seen, though nothing was fitted to them."}, "values": {"host_band_gap_eV": 8.13, "stable_charges": null, "transition_levels": [{"charges": "+1/0", "above_valence_band_eV": null, "below_conduction_band_eV": null}, {"charges": "0/-2", "above_valence_band_eV": 6.56, "below_conduction_band_eV": 1.57}, {"charges": "-2/-4", "above_valence_band_eV": 7.98, "below_conduction_band_eV": 0.14}]}}}, "agreement": "This defect has no settled list of stable charges in HSE06 or DD-RSH-CAM, so the functionals aren't compared on those, or on whether it has donor or acceptor levels. The one level that can be compared is (0/−2): r²SCAN and DD-RSH-CAM put it 80% and 81% of the way up their gaps, and differ by 1% of the gap. Levels that aren't settled in HSE06 and DD-RSH-CAM are left out of this comparison, and may differ more. These results aren't independent: the hybrids start from r²SCAN's structures and spins, or from each other's, and try no other charge, and r²SCAN takes HSE06's band edges.", "formation_energy_from_the_elements_in_mid_gap": {"about": "The guest comes from its element at 0 K, and any atom that it replaces returns to its own, so no compound limits their chemical potentials. The Fermi level is in the middle of HSE06's gap, and each method has its own lowest charge there. The elements have r²SCAN's structures and magnetic orders in each method, but for weak moments and moves worth under 0.05 eV, and any change that r²SCAN found in a larger supercell is added in each. Unless it's noted otherwise, the r²SCAN and rev-vdW-DF2 values are VASP's, shifted by our DFT code's difference from it on single points in r²SCAN. The HSE06 value comes from the same code and supercells as its levels, with no dispersion forces. The rev-vdW-DF2 value comes from single points in VASP on r²SCAN's structures and spins, at each charge within 0.5 eV of the lowest in r²SCAN. HSE06's and rev-vdW-DF2's formation energies haven't been checked against measurements.", "r²SCAN": {"program": "VASP, shifted towards our DFT code", "charge": 0, "energy_eV": 3.04}, "HSE06": {"no_value": "It isn't settled in this method."}, "rev-vdW-DF2": {"program": "VASP, shifted towards our DFT code", "charge": 0, "energy_eV": 3.01}, "agreement": {"on_the_sign": "they agree", "spread_eV": 0.03, "spread_as_percent_of_the_mean_size": 1}}, "explaining_quantities": {"about": "These are for the first supercell, and the charges that came out stable, except those whose energy is only an estimate. Each functional relaxes from the last one's structure, and stops once it's predicted to gain under 8 meV more (16 in r²SCAN, after its first step), so distances may be a few hundredths of an Å off its own minimum, or still the last one's. One k-point can split bonds that should be equal, by as much as 6% for a soft centre in a narrow gap, and so a splitting of that size doesn't show a real distortion. A guest's move off its site may be false too. Orbitals are Kohn–Sham ones at the supercell's one k-point, which misses the band edges, and count from that functional's own valence-band top with no correction for the cell's charge, so they aren't transition levels. The nearest atoms needn't all be bonded.", "host_band_edges_on_r²SCAN's_structure_with_the_mean_potentials_aligned": {"r²SCAN": {"valence_band_top_eV": 0.0, "conduction_band_bottom_eV": 5.63}, "HSE06": {"valence_band_top_eV": -0.72, "conduction_band_bottom_eV": 5.9}}, "host_static_permittivity_in_r²SCAN_principal_values": [5.4, 6.1, 6.5], "r²SCAN": {"moments_and_shares": "within VASP's atomic spheres", "nearest_atoms_of_the_replaced_atom_Å": {"O": [1.62], "N": [1.72, 1.72, 1.73]}, "by_charge": {"+1": {"is_settled": false, "nearest_atoms_Å": {"O": [1.78], "N": [1.8, 1.81, 1.82]}, "guest_off_its_site_Å": 0.04, "largest_move_of_a_host_atom_Å": 0.22, "percent_of_the_trapped_carrier_on_the_guest": 1}, "0": {"no_atom_moved_in_this_functional": true, "nearest_atoms_Å": {"O": [1.76], "N": [1.82, 1.82, 1.83]}, "guest_off_its_site_Å": 0.04, "largest_move_of_a_host_atom_Å": 0.23, "the_cell's_moment_μB": 0, "highest_filled_orbital": {"eV": -0.13, "percent_on_the_guest": 0}, "lowest_empty_orbital": {"eV": 5.87, "percent_on_the_guest": 24}}, "-2": {"nearest_atoms_Å": {"N": [1.92, 1.93, 1.94], "O": [2.3]}, "guest_off_its_site_Å": 0.45, "largest_move_of_a_host_atom_Å": 1.53, "the_cell's_moment_μB": 0, "highest_filled_orbital": {"eV": 1.52, "percent_on_the_guest": 23}, "lowest_empty_orbital": {"eV": 5.54, "percent_on_the_guest": 37}}}}, "HSE06": {"moments_and_shares": "Hirshfeld's and Voronoi's, in our DFT code", "nearest_atoms_of_the_replaced_atom_Å": {"O": [1.62], "N": [1.72, 1.72, 1.73]}, "by_charge": {"0": {"is_settled": false, "nearest_atoms_Å": {"O": [1.74], "N": [1.8, 1.8, 1.81]}, "guest_off_its_site_Å": 0.03, "largest_move_of_a_host_atom_Å": 0.19, "the_cell's_moment_μB": 0, "highest_filled_orbital": {"eV": -0.15, "percent_on_the_guest": 0}, "lowest_empty_orbital": {"eV": 6.97, "percent_on_the_guest": 7}}, "-2": {"is_settled": false, "nearest_atoms_Å": {"N": [1.91, 1.92, 1.93], "O": [2.32]}, "guest_off_its_site_Å": 0.44, "largest_move_of_a_host_atom_Å": 1.53, "the_cell's_moment_μB": 0, "highest_filled_orbital": {"eV": 1.62, "percent_on_the_guest": 24}, "lowest_empty_orbital": {"eV": 6.52, "percent_on_the_guest": 26}}}}, "DD-RSH-CAM": {"moments_and_shares": "Hirshfeld's and Voronoi's, in our DFT code", "nearest_atoms_of_the_replaced_atom_Å": {"O": [1.61], "N": [1.72, 1.72, 1.73]}, "by_charge": {"+1": {"is_settled": false, "nearest_atoms_Å": {"O": [1.75], "N": [1.78, 1.79, 1.8]}, "guest_off_its_site_Å": 0.04, "largest_move_of_a_host_atom_Å": 0.21, "the_cell's_moment_μB": 1, "moment_on_the_guest_μB": 0.0, "highest_filled_orbital": {"eV": -0.12, "percent_on_the_guest": 0}, "lowest_empty_orbital": {"eV": 3.04, "percent_on_the_guest": 0}}, "0": {"is_settled": false, "nearest_atoms_Å": {"O": [1.72], "N": [1.8, 1.8, 1.81]}, "guest_off_its_site_Å": 0.02, "largest_move_of_a_host_atom_Å": 0.18, "the_cell's_moment_μB": 0, "highest_filled_orbital": {"eV": -0.16, "percent_on_the_guest": 0}, "lowest_empty_orbital": {"eV": 8.58, "percent_on_the_guest": 3}}, "-2": {"is_settled": false, "nearest_atoms_Å": {"N": [1.9, 1.91, 1.93], "O": [2.33]}, "guest_off_its_site_Å": 0.43, "largest_move_of_a_host_atom_Å": 1.54, "the_cell's_moment_μB": 0, "highest_filled_orbital": {"eV": 1.84, "percent_on_the_guest": 28}, "lowest_empty_orbital": {"eV": 8.18, "percent_on_the_guest": 24}}, "-4": {"is_settled": false, "nearest_atoms_Å": {"N": [1.97, 2.16], "Si": [2.36, 2.81]}, "guest_off_its_site_Å": 1.47, "largest_move_of_a_host_atom_Å": 1.66, "the_cell's_moment_μB": 0, "highest_filled_orbital": {"eV": 4.11, "percent_on_the_guest": 44}, "lowest_empty_orbital": {"eV": 8.72, "percent_on_the_guest": 14}}}}}, "structure": {"host": {"relaxed_in": "r²SCAN", "relaxed_by": "our DFT code", "cell": {"a": 8.885, "b": 5.501, "c": 4.856}, "sites": [["Si", "8b", 0.1768, 0.1507, 0], ["O", "4a", 0, 0.2111, 0.0515], ["N", "8b", 0.2182, 0.1241, 0.6551]], "starting_structure": "a measured one from the Crystallography Open Database"}, "defect_in_r²SCAN": {"supercell_vectors_Å": [[8.885, -5.501, 0.0], [-8.885, -5.501, 0.0], [0.0, -5.501, -9.712]], "the_16_nearest_atoms_from_the_guest_by_charge_Å": {"+1, not settled": [["O", -1.69, 0.45, 0.36], ["N", 1.02, 1.26, 0.79], ["N", 0.34, -0.17, -1.77], ["N", 0.33, -1.61, 0.78], ["Si", 1.3, 1.07, -2.45], ["Si", -0.01, -1.7, 2.45], ["Si", -0.02, -1.7, -2.46], ["Si", 1.32, 1.07, 2.46], ["Si", 1.32, 2.75, 0.0], ["Si", 1.25, -2.82, -0.01], ["Si", -3.15, -0.08, -0.01], ["N", 0.92, 2.56, -1.67], ["N", 0.37, -0.18, 3.18], ["O", -1.59, -2.01, -2.15], ["N", 0.9, -2.93, -1.68], ["O", 2.86, 0.73, -2.17]], "0": [["O", -1.66, 0.48, 0.35], ["N", 0.38, -0.17, -1.77], ["N", 1.05, 1.26, 0.79], ["N", 0.33, -1.62, 0.78], ["Si", 0.01, -1.7, -2.45], ["Si", 0.01, -1.69, 2.46], ["Si", 1.34, 1.08, -2.45], ["Si", 1.36, 1.07, 2.46], ["Si", 1.36, 2.75, 0.0], ["Si", 1.3, -2.8, 0.0], ["Si", -3.18, 0.0, 0.03], ["N", 0.95, 2.57, -1.67], ["N", 0.4, -0.17, 3.18], ["O", -1.55, -2.01, -2.17], ["N", 0.93, -2.93, -1.67], ["O", 2.9, 0.75, -2.17]], "-2": [["N", 1.25, 1.19, 0.84], ["N", 0.85, -0.24, -1.72], ["N", 0.7, -1.62, 0.81], ["O", -1.51, -0.19, 1.72], ["Si", -2.46, -0.06, 0.26], ["Si", 0.47, -1.73, -2.4], ["Si", 0.37, -1.71, 2.49], ["Si", 1.74, 1.02, -2.38], ["Si", 1.68, 2.65, 0.07], ["Si", 1.71, 1.02, 2.47], ["O", -1.11, -2.07, -2.13], ["Si", 1.7, -2.78, 0.07], ["N", 1.32, 2.52, -1.62], ["N", -3.0, -0.16, -1.52], ["N", 0.86, -0.24, 3.27], ["N", -3.14, -1.59, 0.82]]}}}, "notes": {"on all the methods": ["Charges from +2 to −4 were calculated, in a supercell of 80 atoms whose images lie 10.4 Å apart. There, at one mean-value k-point, away from Γ, VASP relaxed 100 defect structures with PBEsol, and then, with r²SCAN, the best at each charge that the defect held. A relaxation stops, often at its first step in the second functional, once it is predicted to gain under 4 meV more in the first or 8 meV in the second (16 after its first step), and that gain is counted. One that runs out of steps may have up to 50 meV left. The size correction (after Kumagai and Oba) uses a static permittivity of 5.4 to 6.5 by axis. Of the structures in PBEsol, 48 began from random distortions, at charges of 0, −2, −3 and −4, and one of these came to no usable end. Where PBEsol left other forms near the best there, the lowest few were relaxed in r²SCAN too. Last, seven in PBEsol began from the best structure of a nearby charge. That stage found no clearly lower state that is counted.", "An electron that might trap itself beside it wasn't sought.", "Every value leaves out spin–orbit coupling, which in r²SCAN hardly changes the host's gap.", "The host was relaxed with its symmetry kept. On a coarser k-mesh that both codes took, VASP's gap with the supercell's PAW files differs from our DFT code's in HSE06 by +0.005 eV (+0.1%), and in DD-RSH-CAM by +0.015 eV (+0.2%).", "DD-RSH-CAM's share of exact exchange comes from the electronic permittivity in r²SCAN, and wasn't made self-consistent. Fitted to the screening in the random-phase approximation on r²SCAN's bands, its inverse range is 1.41 Å⁻¹.", "The search can still miss a lower structure. In 91 settled defects of a random sample, twelve further random starting structures at each charge that they held lowered the least energy at some Fermi level by over 0.1 eV in 11, in r²SCAN's first supercell. The median of those falls was 0.4 eV (17% of the gap), and the largest 1.9 eV. Counting unstable charges too, 27 of 424 states fell by over 0.1 eV. This record's values include no such further random structures.", "To scale any error here, 0.1 eV is 1.5% of this crystal's gap in HSE06. The tests and other runs of ours that the methods' notes cite mostly used earlier builds of the programs."], "on r²SCAN": ["Aligned by the mean electrostatic potential, HSE06's valence-band top lies 0.72 eV below r²SCAN's, and its conduction-band bottom 0.27 eV above r²SCAN's, whose gap is 5.63 eV with the supercell's settings. Unless it is said below, a deep level stays put while those edges move, so its depth changes by that edge's shift.", "With r²SCAN, VASP also relaxed the states that are stable or nearly so in a larger supercell, of 160 atoms whose images lie 13.2 Å apart, and corrected them likewise. That changed their energies by −0.03 eV at +1 with the hole trapped, −0.02 eV at 0, +0.02 eV at −1, +0.03 eV at −2 and −0.02 eV at −3. The results include those changes, while the structures and the relaxation that follows a capture are the first cell's. Any other charge takes the change of the nearest one that was repeated without a trapped carrier. Counting from the valence-band top, the first cell alone gave (+1/0) at 0.34 eV; (0/−2) at 5.26 eV. Not all of that is settled.", "The level (0/−2) takes more than one electron at once (negative U), and there the charge −1 lies 0.54 eV higher.", "At a charge of 0, it has 1 O at 1.76 Å and 3 N at 1.82 Å, where Si had 1 O at 1.62 Å and 3 N at 1.72 Å. At a charge of −2, it has 3 N at 1.93 Å and 1 O at 2.30 Å, where Si had 1 O at 1.62 Å and 3 N at 1.72 Å, and lies 0.4 Å off the site, and one O atom has moved 1.5 Å away from the defect's site. At a charge of +1 the defect has the localised hole. 66% of its orbital is on one N. The N's 3 bonds to Si, of 1.72 Å, lengthen by 0.07 Å.", "At a charge of −4 it or the atoms near it can rearrange, but the best such structure that was found misses being stable by 0.41 eV where it comes nearest: it has 2 N at 1.98 to 2.15 Å and 1 Si at 2.35 Å, where Si had 1 O at 1.62 Å and 3 N at 1.72 Å (of which 1 O is now 2.89 Å away and 1 N is now 3.16 Å away), and lies 1.5 Å off the site, and one O atom has moved 1.7 Å off its site.", "The following capture's numbers are only for information, and aren't settled, since the energy of one of its two charges isn't. At a charge of +1 the defect can capture an electron from the conduction-band bottom, which frees 6.26 eV. The atoms then move, by 1.3 amu^½ Å in mass-weighted distance, and give 0.90 eV to phonons, so the emission peaks at 5.36 eV. Of that relaxation, 0.26 eV is the correction for the cell's size, mostly for the ions' polarisation beyond it. The motion and its forces are only those within the cell. By the forces that set off that motion, the phonons' mean energy is 95 meV, and so the Huang–Rhys factor is 9.5. That makes the band 0.69 eV wide at half its height in the cold, and 0.70 eV at 300 K. The two states' parabolas cross 8.0 eV up, which is the classical barrier to capture without light. Any error in HSE06's gap passes into these energies.", "A hole traps itself beside it by 0.36 eV, and in the perfect crystal by 0.26 eV, so the defect hardly binds it, and the energy and levels at a charge of +1 aren't counted.", "These numbers aren't settled, and are only for information. With the Fermi level at the valence-band top, the formation energy came out at 4.35 eV at a charge of +2 and 0.99 eV at +1. A localised carrier's energy is from an orbital of the distorted cell without it, and moves with its band edge from r²SCAN to HSE06. Counted from the valence-band top, the runs put the level (+1/0) at 0.36 eV.", "N₂ and O₂ are taken as no richer than at 1000 K and 1 bar, and all else is at 0 K. With the Fermi level less than 0.66 eV below the conduction-band bottom its energy is below zero, so it would form until it had pushed the Fermi level back.", "The size correction reaches 4.7 eV in the first supercell, so the energy at a charge of −3 and −4 is less sure. HSE06 often makes so wide a gap too narrow, by a few tenths of an eV or, in the widest, by over 2 eV, so levels may lie further from one edge or both than is given, and one just inside the true gap may be missed. The edges' error also passes into the formation energies of charged states, and of those with a shallow or localised carrier.", "The chemical potentials rest on energies at 0 K in r²SCAN, by our DFT code, of the elements, the host and any competing phases, each relaxed within its symmetry and searched for lower magnetic states in small cells. Those phases were picked from lists of known and predicted crystals by earlier calculations and learned potentials' estimates, so one may have been missed. Unmeasured cells that seem to be only the host with a little of the guest weren't counted.", "Only the nearest neighbours are listed, so longer bonds may be left out."], "on HSE06": ["Our DFT code then relaxed the perfect cell and eight of the defect's structures in HSE06, on the same lattice. The perfect cell's atoms hardly moved. The valence-band top and the gap of 6.60 eV are HSE06's by our DFT code for the crystal's own cell, whose atoms were relaxed likewise, but on a k-mesh and with its symmetry kept. That narrowed the gap by 0.02 eV.", "At each structure's end our DFT code searched for a lower electronic state, with the net spin free. The atoms were held in that search, so it can miss a state that is lower only once they have moved. For the states that count it found none more than 0.03 eV lower.", "At a charge of −4 the defect was also relaxed from the structure and spin that it has in DD-RSH-CAM, which gave no clearly lower state that it holds tightly.", "With r²SCAN, VASP also relaxed the states that are stable or nearly so in a larger supercell, of 160 atoms whose images lie 13.2 Å apart, and corrected them likewise. That changed their energies by −0.03 eV at +1, −0.02 eV at 0, +0.02 eV at −1, +0.03 eV at −2 and −0.02 eV at −3. HSE06 wasn't run in that cell, and its energies at those charges are given the same changes. Any other charge takes the change of the nearest one that was repeated without a trapped carrier. Where its own hole is spread and not trapped, that state takes the change of the one without it.", "Its levels in HSE06 aren't settled, since the study in r²SCAN, with self-interaction taken out, traps a hole on it, and the hybrid binds it less than that study does, and by under 0.6 eV if at all, starting from a structure from that study.", "Counting from the valence-band top, the study from r²SCAN's energies, in HSE06's gap of 6.62 eV on r²SCAN's structure, has (+1/0) at 0.36 eV; (0/−2) at 5.28 eV. That study's energy at a charge of +1 isn't plain r²SCAN's, whose self-interaction tends to spread a carrier. The trapped hole's energy is taken from its orbital, as calculated in the same structure without that carrier. Not all of that study's levels are settled.", "These further numbers aren't settled. By HSE06's own states, at +2, +1, 0, −1, −2, −3 and −4, (+1/0) lies 0.23 eV inside the valence band, and (0/−2) lies 1.29 eV below the conduction-band bottom. The energy of so spread a hole depends on the cell. At its one k-point, the perfect crystal's highest filled level lies 0.13 eV below the valence-band top, and the hole gains up to 0.14 eV by exchange with itself."], "on DD-RSH-CAM": ["Our DFT code then relaxed the perfect cell and eight of the defect's structures in DD-RSH-CAM, on the same lattice. The perfect cell's atoms moved by up to 0.09 Å, which gained 0.27 eV, and the defect's structures were given the same moves beforehand. The valence-band top and the gap of 8.13 eV are DD-RSH-CAM's by our DFT code for the crystal's own cell, whose atoms were relaxed likewise, but on a k-mesh and with its symmetry kept. That narrowed the gap by 0.09 eV. DD-RSH-CAM's share of exact exchange falls from 100% at short range to 31% at long range, which is the inverse of the crystal's electronic permittivity, and is half way between at 0.3 Å.", "The study in r²SCAN has these doubts. A hole traps itself beside it by 0.36 eV, and in the perfect crystal by 0.26 eV, so the defect hardly binds it, and the energy and levels at a charge of +1 aren't counted. The hybrid started only from its structures and what those became in the other hybrid, so a level beside a charge of +1 isn't settled here either.", "At each structure's end our DFT code searched for a lower electronic state, with the net spin free. The atoms were held in that search, so it can miss a state that is lower only once they have moved. For the states that count it found none more than 0.03 eV lower.", "At a charge of −4 the defect was also relaxed from the structure and spin that it has in HSE06, which gave no clearly lower state that it holds tightly.", "With r²SCAN, VASP also relaxed the states that are stable or nearly so in a larger supercell, of 160 atoms whose images lie 13.2 Å apart, and corrected them likewise. That changed their energies by −0.03 eV at +1, −0.02 eV at 0, +0.02 eV at −1, +0.03 eV at −2 and −0.02 eV at −3. DD-RSH-CAM wasn't run in that cell, and its energies at those charges are given the same changes. Any other charge takes the change of the nearest one that was repeated without a trapped carrier. Where its own hole is spread and not trapped, that state takes the change of the one without it.", "As the Fermi level rises through the gap, the defect's charge seems to go from +1 to 0, then −2, then −4. (+1/0) isn't settled, and came out 0.80 eV above the valence-band top and 7.33 eV below the conduction-band bottom. (0/−2) lies 6.56 eV above the valence-band top and 1.57 eV below the conduction-band bottom. It takes more than one electron at once (negative U), and there the charge −1 lies 0.70 eV higher. (−2/−4) lies 7.98 eV above the valence-band top and 0.14 eV below the conduction-band bottom. It takes more than one electron at once (negative U), and there the charge −3 lies 0.10 eV higher.", "Counting from the valence-band top, the study from r²SCAN's energies, in HSE06's gap of 6.6 eV, has (+1/0) at 0.36 eV; (0/−2) at 5.28 eV. That puts (+1/0) 6.26 eV and (0/−2) 1.34 eV below HSE06's conduction-band bottom. That study's energy at a charge of +1 isn't plain r²SCAN's, whose self-interaction tends to spread a carrier. The trapped hole's energy is taken from its orbital, as calculated in the same structure without that carrier. Not all of that study's levels are settled.", "At a charge of 0, it has 1 O at 1.72 Å and 3 N at 1.80 Å, where Si had 1 O at 1.61 Å and 3 N at 1.72 Å. At a charge of +1, with one unpaired electron and 75% of the atoms' spin on one N, it has 1 O at 1.75 Å and 3 N at 1.79 Å, where Si had 1 O at 1.61 Å and 3 N at 1.72 Å. At a charge of −2, it has 3 N at 1.91 Å, where Si had 1 O at 1.61 Å and 3 N at 1.72 Å (of which 1 O is now 2.33 Å away), and lies 0.4 Å off the site, and one O atom has moved 1.5 Å away from the defect's site. At a charge of −4, it has 2 N at 1.97 to 2.16 Å and 1 Si at 2.36 Å, where Si had 1 O at 1.61 Å and 3 N at 1.72 Å (of which 1 O is now 2.82 Å away and 1 N is now 3.21 Å away), and lies 1.5 Å off the site, and one O atom has moved 1.7 Å away from the defect's site.", "The defect's own relaxation in DD-RSH-CAM gained 0.08 eV at +2, 0.05 eV at +1, 0.03 eV at 0, 0.04 eV at −1, 0.10 eV at −2, 0.14 eV at −3 and 0.32 eV at −4. With self-interaction taken out, the study in r²SCAN traps a hole 0.36 eV from the valence-band top, at a charge of +1. Methods can differ by half an eV or more on such a carrier, even on one structure.", "The following capture's numbers are only for information, and aren't settled, since its level isn't. At a charge of +1 the defect can capture an electron from the conduction-band bottom, which frees 7.33 eV. The atoms then move, by 1.3 amu^½ Å in mass-weighted distance, and give 1.19 eV to phonons, so the emission peaks at 6.14 eV. Of that relaxation, 0.21 eV is the correction for the cell's size, mostly for the ions' polarisation beyond it. The motion and its forces are only those within the cell. By the forces that set off that motion, the phonons' mean energy is 96 meV, and so the Huang–Rhys factor is 12. That makes the band 0.80 eV wide at half its height in the cold, and 0.82 eV at 300 K. The two states' parabolas cross 7.9 eV up, which is the classical barrier to capture without light. Any error in DD-RSH-CAM's gap passes into these energies.", "That near the conduction-band bottom, and at so high a charge, (−2/−4) may not lie in the gap at all, given the error of the correction for the cell's size.", "In the study in r²SCAN, the last electron at a charge of −4 is bound hardly more deeply, if at all, than one that traps itself in the perfect crystal, which gains perhaps 0.17 eV with its self-interaction avoided. So it may belong or pass to the host, and that charge may not be stable. In our tests on oxides of Zn, Cd or main-group metals, DD-RSH-CAM's gap was usually wider than the measured one, in nine of them by 0.7 eV on average. So this gap may be too wide, and levels may lie nearer one edge or both than is given.", "The search can miss holes that are trapped on separate anions, and the hybrid was given a further start for them only where its notes say so, on one choice of atoms. So a state with several holes may lie lower than any here, by some tenths of an eV or more, which would move or add levels on the valence band's side.", "Only the nearest neighbours are listed, so longer bonds may be left out."]}, "run_times": ["HSE06 single point, with a search for lower states, in our DFT code (80 atoms): 199 s on 8 vCPUs (AMD EPYC).", "HSE06 relaxation, with a search for lower states, in our DFT code (80 atoms): 94 s on 8 vCPUs (AMD EPYC).", "HSE06 band edges of the host in our DFT code (10 atoms): 11 s on 16 vCPUs (AMD EPYC).", "HSE06 relaxation of the host's own cell in our DFT code (10 atoms): 100 s on 8 vCPUs (Intel Xeon).", "HSE06 band edges of the host in our DFT code (10 atoms): 27 s on 8 vCPUs (Intel Xeon).", "HSE06 relaxation, with a search for lower states, in our DFT code, 8 runs (80 atoms): 12 to 22 s each on one H200.", "DD-RSH-CAM single point, with a search for lower states, in our DFT code (80 atoms): 254 s on 8 vCPUs (AMD EPYC).", "DD-RSH-CAM relaxation, with a search for lower states, in our DFT code (80 atoms): 207 s on 8 vCPUs (AMD EPYC).", "DD-RSH-CAM band edges of the host in our DFT code (10 atoms): 16 s on 16 vCPUs (AMD EPYC).", "DD-RSH-CAM relaxation of the host's own cell in our DFT code (10 atoms): 52 s on 8 vCPUs (AMD EPYC).", "DD-RSH-CAM band edges of the host in our DFT code (10 atoms): 79 s on 8 vCPUs (Intel Xeon).", "DD-RSH-CAM relaxation, with a search for lower states, in our DFT code, 8 runs (80 atoms): 20 to 42 s each on one H200.", "DD-RSH-CAM single point, with a search for lower states, in our DFT code (80 atoms): 10 s on one H200.", "r²SCAN single point, with a search for lower states, in our DFT code, 4 runs (80 atoms): 37 to 81 s each on 8 vCPUs (AMD EPYC, Intel Xeon).", "r²SCAN single point of a reference in our DFT code, 2 runs (2 atoms): 3 to 4 s each on 8 vCPUs (AMD EPYC).", "G₀W₀ of the host in our DFT code (10 atoms): 10 s on 16 vCPUs (AMD EPYC).", "G₀W₀ of a doped supercell in our DFT code, 2 runs (80 atoms): 42 to 288 s each on 16 vCPUs (AMD EPYC, Intel Xeon)."]}